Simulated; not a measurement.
{"formula": "LiMnF4·H2O", "space_group": "Pnma", "property": "a calculation that gave no result", "of": {"calculation": "Bader's analysis"}, "method": {"name": "Bader's analysis, for the crystal as relaxed in r²SCAN+U (U = 1.7 eV on Mn)", "program": "dft"}, "notes": ["The remaining notes are on the crystal's structure and ground state.", "In our tests on five chlorides and bromides, the gap in r²SCAN with a U was up to 1.5 eV too narrow. We have tested no fluoride, whose gap may be several eV too narrow.", "r²SCAN+U can choose the wrong magnetic order, or give one to a crystal that really has none."], "caution": "The crystal's structure or ground state is in some doubt; see the notes after the results.", "structure": {"cell": {"a": 5.321, "b": 12.256, "c": 5.422}, "sites": [["Li", "4c", 0.2084, 0.25, 0.2694], ["Mn", "4a", 0, 0, 0], ["O", "4c", 0.4503, 0.25, 0.9565], ["H", "8d", 0.1029, 0.6864, 0.3642], ["F", "8d", 0.0364, 0.6407, 0.8885], ["F", "8d", 0.2198, 0.544, 0.3163]], "relaxed_in": "r²SCAN+U (U = 1.7 eV on Mn)", "starting_structure": "a calculated one from the Materials Project"}, "ground_state": {"method": "r²SCAN+U", "program": "dft", "energy_above_hull_meV_per_atom": 0, "magnetic_order": "ferromagnetic", "kind_of_order_is_decided_in_this_method": false}, "notes_on_the_results": {"notes": ["The DFT code has no result, since this run didn't finish.", "The remaining notes are on the crystal's structure and ground state.", "The magnetic order is undecided, since the lowest states are too close to rank with confidence.", "The gap depends on the order: in r²SCAN+U and on the same k-points, another state, with opposed spins and no net moment, has a gap that is 0.06 eV wider."]}, "run_times": {"this_calculation": ["r²SCAN+U single point with Bader charges, stopped by an error, 3 runs (36 atoms, 100 k-points, spin-polarised): 3.9 to 5.6 min each on 16 vCPUs (AMD EPYC), summing to 14 min."]}}